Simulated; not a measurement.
{"formula": "C14H20CoCuN4O12", "space_group": "P-1", "property": "surface energy and band edges", "of": {"face": "(-1 1 1)", "termination": "H, with H at 0.09 Å and O at 0.38 Å beneath it as cut"}, "method": {"name": "r²SCAN+rVV10 on a slab, with HSE06 for the band edges that are marked so", "program": "dft", "known_error": "Magnets with a gap are untested, and on ten faces of other crystals ionisation energies were on average 0.8 eV too low in r²SCAN and 0.4 eV off in HSE06, and up to 1.7 and 1.1 too low."}, "notes": ["The slab was started in the crystal's magnetic order, and no other was tried at the face.", "Layers, chains or molecules can stay where the learned potential left them, with forces under the limit, so the outer atoms' moves are unsure.", "The moments are sizes, for each element's outermost atoms, however deep those lie. Each is within a sphere whose radius is about 0.4 of its atom's shortest bond, so a change in that bond at the face changes the value by that alone.", "The cut breaks only hydrogen bonds, 6.7 H···O (1.68 to 2.26 Å) per nm², for the two new faces together.", "The slab's atoms weren't shaken in DFT, so any distortion that orders the orbitals at the face may have been missed. In our tests with a U on six faces whose ions have a choice of orbitals, shaking lowered two surface energies, by 12 and 23%.", "The slab is bare and stoichiometric. A learned potential (PET-OMat) chose its cut and starting positions, from which r²SCAN+rVV10 relaxed it, with its middle held. A reconstruction may have been missed.", "The remaining notes are on the crystal's structure and ground state.", "r²SCAN binds monovalent Cu in oxides too weakly against divalent Cu and the metal, by about 0.1 eV for each Cu atom in our test against measurement. So it makes Cu₂O unstable against CuO and Cu, though the real one is stable.", "Without a U, the gap in r²SCAN+rVV10 of a compound with moments on an open d shell can be several times too narrow.", "r²SCAN+rVV10 can choose the wrong magnetic order, or give one to a crystal that really has none."], "caution": "Some of these results are doubtful; see the notes after them.", "structure": {"cell": {"a": 7.031, "b": 8.321, "c": 9.216, "alpha": 103.3, "beta": 105.87, "gamma": 108.16}, "sites": [["N", "2i", -0.0047, 0.7502, 0.9536], ["N", "2i", 0.3152, 0.1204, 0.0411], ["H", "2i", -0.0042, 0.707, 0.8408], ["H", "2i", 0.1288, 0.7518, 0.0337], ["H", "2i", 0.1791, 0.3498, 0.9132], ["H", "2i", 0.2464, 0.5119, 0.1027], ["H", "2i", 0.2711, 0.3684, 0.4364], ["H", "2i", 0.3257, 0.553, 0.4067], ["H", "2i", 0.3341, 0.0911, 0.9338], ["H", "2i", 0.4072, 0.0739, 0.1125], ["H", "2i", 0.4241, 0.3479, 0.243], ["H", "2i", 0.4653, 0.6086, 0.9005], ["Cu", "1a", 0, 0, 0], ["Co", "1g", 0, 0.5, 0.5], ["C", "2i", 0.1052, 0.8218, 0.438], ["C", "2i", 0.1513, 0.9859, 0.3965], ["C", "2i", 0.2055, 0.3698, 0.0396], ["C", "2i", 0.2562, 0.8647, 0.5983], ["C", "2i", 0.3433, 0.1262, 0.5328], ["C", "2i", 0.387, 0.3173, 0.1144], ["C", "2i", 0.4072, 0.053, 0.66], ["O", "2i", 0.0396, 0.3331, 0.6402], ["O", "2i", 0.0503, 0.0097, 0.2762], ["O", "2i", 0.2046, 0.4472, 0.3979], ["O", "2i", 0.2466, 0.7503, 0.6671], ["O", "2i", 0.43, 0.2841, 0.538], ["O", "2i", 0.4456, 0.8654, 0.2054]], "relaxed_in": "r²SCAN+rVV10", "starting_structure": "a measured one from the Crystallography Open Database", "slab": {"atoms": 208, "thickness_A": 20.5, "surface_cell": {"a": 9.07, "b": 9.95, "gamma": 92.6}}}, "values": {"surface_energy_J_per_m2": 0.21, "ionisation_energy_eV": 4.68, "electron_affinity_eV": 3.47, "ionisation_energy_hse06_eV": 5.57, "electron_affinity_hse06_eV": 3.12, "gap_at_face_eV": 1.21, "tensile_surface_stress_averaged_over_directions_N_per_m": 0.4, "outer_atoms_move_out_from_slab_middle_A": {"H": 0.09}, "moment_within_spheres_of_topmost_atoms_μB": {"Cu": 0.63, "Co": 2.59}, "their_moment_within_spheres_in_the_crystal_μB": {"Cu": 0.64, "Co": 2.58}}, "ground_state": {"method": "r²SCAN+rVV10", "program": "dft", "energy_above_hull_meV_per_atom": 202, "magnetic_order": "ferrimagnetic", "kind_of_order_is_decided_in_this_method": false}, "notes_on_the_results": {"notes": ["Those differ slightly, which adds to the error of any difference between the runs, and can by itself fail a check.", "The remaining notes are on the crystal's structure and ground state.", "The magnetic order is undecided, since the lowest states are too close to rank with confidence."]}, "run_times": {"this_property": ["The learned potential PET-OMat, first guess at the structure, which DFT may not use (52 atoms): 33 s on 4 vCPUs (AMD EPYC).", "The learned potential PET-OMat, screening and relaxations of candidate slabs, 6 runs: from 12 s (at most 96 atoms) to 16 min (at most 200 atoms, 13 faces) on 16 vCPUs, summing to 36 min.", "r²SCAN+rVV10 relaxation in a fixed cell, 6 runs (spin-polarised, cell with vacuum): from 99 s (104 atoms, 4 k-points, 9 steps) to 8.4 min (260 atoms, 6 k-points, 8 steps) on 16 vCPUs (AMD EPYC), summing to 23 min.", "r²SCAN+rVV10 single point, 11 runs (spin-polarised): from 17 s (52 atoms, 36 k-points) to 9.2 min (260 atoms, 12 k-points, cell with vacuum) on 16 vCPUs (AMD EPYC), summing to 23 min.", "r²SCAN+rVV10 single point with band energies, 4 runs (spin-polarised): from 22 s (52 atoms, 18 k-points, bands at 1 k-point) to 15 min (260 atoms, 12 k-points, bands at 17 k-points, cell with vacuum) on 16 vCPUs (AMD EPYC), summing to 23 min.", "HSE06 single point with band energies (52 atoms, 18 k-points, bands at 5 k-points, spin-polarised): 2.0 min on 16 vCPUs (AMD EPYC).", "HSE06 single point, 3 runs (4 k-points, spin-polarised, cell with vacuum): from 4.8 min (104 atoms) to 15 min (156 atoms) on 16 vCPUs (AMD EPYC), summing to 30 min.", "r²SCAN+rVV10 single point (156 atoms, 12 k-points, spin-polarised, cell with vacuum): 28 min on 16 vCPUs (AMD EPYC).", "Together these used 44 vCPU-hours.", "These runs were for 3 cuts of its faces together."]}}